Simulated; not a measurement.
{"formula": "Sr4Pd2Al3", "space_group": "C2/m", "property": "optical response and colour of a metal", "method": {"name": "r²SCAN", "program": "dft", "known_error": "In our tests on 21 metals, its reflectance near 633 nm missed the measured one by 4 percentage points in the median, but by 19 to 28 in copper, TiN and AuAl₂, and in an earlier test by 38 in VN."}, "notes": ["The spectrum is that of independent particles, without local fields or spin–orbit coupling. The free electrons' damping isn't calculated, but taken as 0.1 eV. The transitions between bands are smeared by 0.1 eV, and their lifetimes, which would smooth peaks and dips, are left out.", "A reflectance is a flat surface's at normal incidence, and the colour is that of its mirror reflection in daylight. They and ε are means over polarisations. The film is free-standing and has that mean ε, and the sunlight is AM1.5G. The sphere is far smaller than the wavelength, and a value for a range is a mean over photon energy.", "The lowest plasmon is taken as the first energy at which ε₁ rises through zero with an ε₂ under 2, or under 5 if that zero is sharp. The strongest peak of energy loss can lie far higher. Over 8 eV ε₁ often grazes zero, so the plasmon can be many eV wide, and another zero could have counted. Its energy hasn't been tested against measurement."], "values": {"unscreened_plasma_energy_of_free_electrons_eV": 3.16, "least_unscreened_plasma_energy_over_polarisations_eV": 2.34, "polarisation_of_plasmon_and_onset": "in the direction in which the crystal conducts best", "lowest_plasmon_eV": 8.88, "interband_onset_eV": null, "reflectance_percent": {"450 nm": 45, "550 nm": 55, "633 nm": 64, "650 nm": 65}, "permittivity_at_633_nm": {"ε1": -7.8, "ε2": 9.3}, "interband_ε2": {"0.5 eV": 71, "0.75 eV": 45, "1 eV": 29, "1.25 eV": 20, "1.5 eV": 18, "2 eV": 8.8, "3 eV": 5.3, "5 eV": 3.5}, "plasmonic_quality_−ε1/ε2_at_633_nm": 0.83, "colour_CIELAB": {"L*": 80, "a*": 1, "b*": 11, "C*": 11}, "sunlight_absorbed_by_an_opaque_piece_percent": 38, "daylight_through_a_10_nm_film_percent": 45, "width_of_hyperbolic_range_eV": 0.0, "absorption_of_a_small_sphere_in_water_um2_per_um3": {"400 to 700 nm": 37, "700 to 1350 nm": 5.7}, "mean_interband_ε2_from_800_to_2500_nm": 33}, "structure": {"cell": {"a": 16.984, "b": 4.138, "c": 7.692, "beta": 108.78}, "sites": [["Sr", "4i", 0.2317, 0, 0.1907], ["Sr", "4i", 0.4214, 0, 0.612], ["Pd", "4i", 0.4159, 0, 0.0496], ["Al", "2a", 0, 0, 0], ["Al", "4i", 0.0946, 0, 0.7637]], "relaxed_in": "r²SCAN", "starting_structure": "a calculated one from the Alexandria database"}, "ground_state": {"method": "r²SCAN", "program": "dft", "energy_above_hull_meV_per_atom": 62, "magnetic_order": "none"}, "notes_on_the_results": {"notes": ["The free electrons' plasma energy is 3.16 eV (4.0 along b, 2.8 at 23° from c and 2.3 at 41° from a). The plasmon is given for light polarised in the direction in which the crystal conducts best. With the transitions between bands, the lowest plasmon lies at 8.88 eV, where that polarisation's ε₁ rises through zero and ε₂, with the free electrons' part, is 1.3.", "For light polarised in the direction in which the crystal conducts best, the ε₂ of the transitions between bands is already over 1 at 0.3 eV, the lowest energy that is looked at, so no onset is given. A clear window, in which it stays under 1 just above the plasmon, is looked for only where the plasmon lies under 5 eV.", "At 633 nm, depending on the polarisation, the reflectance runs from 60 to 70%, a contrast of 10 points.", "The absorption of a small sphere of it in water has no strong, clear peak between 0.5 and 5 eV, but rises to 111 μm² per μm³ by 5 eV. The sphere's plasmon needs ε₁ near −3.5 and a small ε₂.", "From 0.44 eV to 1.47 eV, ε₁ is negative for one polarisation and positive for another, and that is the widest of several such stretches. But to count as hyperbolic it has to be larger in size than ε₂ in both, and no such range is 0.05 eV wide. Within that stretch it comes nearest at 1.00 eV, where ε is −42 + 34i along b and 5.0 + 26i nearly perpendicular to the bc plane."]}, "run_times": {"this_property": ["r²SCAN single point with independent-particle optics (9 atoms, 240 k-points, 120-point k-mesh for the optics, 144 bands, k·p interpolation between the k-points): 2.8 min on 4 vCPUs (Intel Xeon)."]}}